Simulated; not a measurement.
{"kind": "a ferroelectric domain wall in a random alloy", "material": "Al₀.₃₃₃Ga₀.₆₆₇N", "phase": "wurtzite (P6₃mc), whose non-polar parent has flat hexagonal layers. That phase is assumed, and needn't be the stable one, nor switch in practice", "condition": "on its own relaxed lattice", "wall": "180° wall on (11-20), the armchair inversion boundary", "method": "Plane-wave PAW DFT at 0 K, with no applied field and no zero-point energy, in the DFT code, whose builds are named with the runs below. The main method is r²SCAN+rVV10, on whose forces the structures were relaxed. The periodic cell has 240 sites and two walls, and is 24 Å long. It holds one random arrangement (number 1), with the guests spread evenly over the planes, and its lattice is the single domain's, relaxed in the host's shape. The wall's energy is the mean of four walls, from two cells in which the domains have changed places, so that the alloy's local preference for either domain cancels. One wall was then put at four places, 1.6 Å apart, which climbing elastic bands join, with the wall held flat, so that all the rows of atoms in one plane reverse together. A wall that moves row by row meets lower barriers. The learned potential PET-MAD proposed starts and steps. It relaxed 6 shaken copies of each single domain, 11 of each place of the wall and several starting paths for each band, and DFT tried the lowest. A copy of a single domain in which a row had reversed wasn't counted, though in a rich alloy one can be lower. The values in r²SCAN, PBEsol, LDA and HSE06 are single points on the main method's structures, stretched as each one's lattice of the pure host is, which tend to agree better than separate relaxations would. In a rich alloy the pure host's stretch leaves the other methods under stress. The DFT code's energies are on a shifted 2×2×1 k-mesh, at a cutoff of 540 eV (510 in HSE06). Its search for lower electronic states was on for each of those points, which were closed shells, without spin.", "numerical_checks": "One arrangement in a small cell is only a sample. Along one series of AlScN the wall's energy strayed from a smooth trend by up to about 20%. Barriers hold only for the cell that is named, since in AlN eight lone defects' effects on one changed by 100% of their mean size, on average, in a cell of twice the area.", "series": ["The 180° wall on (11-20), the armchair inversion boundary, in AlN alloyed with Ga, in arrangement 1, changing the share of its Al that is replaced", "The 180° wall on (11-20), the armchair inversion boundary, in AlN with about 67% of its Al replaced, in arrangement 1, changing the guests"], "lab_check": "No measured barrier or binding energy was found, nor any directly measured wall energy, so those are unchecked. The main method met five of six marks on walls' structure and gap, which were set beforehand. At GaN's (10-10) wall one domain's Ga layers lie 7.5 pm along c from the other's N layers, against a measured 8 ± 1 (7% less), and the wall expands by 4.7 pm, against 0 ± 4, which is the miss (1.7% of the planes' spacing; Labat et al., doi:10.1021/acsnano.5b03857). That plane is lower than (11-20), as is seen. The gap there is unchanged within 0.4%, where luminescence suggests a fall of 0.55% (arXiv:1607.04036). That met its mark only barely, so small changes of a gap shouldn't be trusted. In GaN with 31% Sc, the steps between facing columns are 2% larger for the metals, and 15% smaller for N, than those imaged in a film that its authors modelled at that share (arXiv:2312.08645).", "wall_energy_mJ_per_m2": {"r²SCAN+rVV10": 368, "r²SCAN": 349, "PBEsol": 348, "LDA": 372, "HSE06": 345}, "mean_barrier_of_the_three_steps_in_both_directions_mJ_per_m2": {"r²SCAN+rVV10": 343, "r²SCAN": 343, "PBEsol": 319, "LDA": 336, "HSE06": 344}, "agreement": "The methods agree on the sign of the wall's energy, and span 7% of the largest value. The methods agree on the sign of the mean barrier to one step of the wall, and span 7% of the largest value.", "frame": "The wall lies in the xy plane, with the domain A above it and B below, and a step moves it upwards, so that B grows. From the non-polar parent, A's cations are shifted against its anions towards +x, and B's towards −x, and at a 90° wall both towards +z as well. A row is a line of atoms along x.", "steps": [{"band": 1, "cations_in_the_rows_that_reverse": {"Al": 3, "Ga": 5}, "barrier_upwards_and_downwards_eV": {"r²SCAN+rVV10": [2.425, 2.422], "r²SCAN": [2.431, 2.428], "PBEsol": [2.271, 2.268], "LDA": [2.35, 2.348], "HSE06": [2.428, 2.42]}}, {"band": 2, "cations_in_the_rows_that_reverse": {"Ga": 6, "Al": 2}, "barrier_upwards_and_downwards_eV": {"r²SCAN+rVV10": [2.292, 2.242], "r²SCAN": [2.301, 2.251], "PBEsol": [2.149, 2.101], "LDA": [2.237, 2.188], "HSE06": [2.303, 2.256]}}, {"band": 3, "cations_in_the_rows_that_reverse": {"Al": 3, "Ga": 5}, "barrier_upwards_and_downwards_eV": {"r²SCAN+rVV10": [2.459, 2.497], "r²SCAN": [2.468, 2.506], "PBEsol": [2.279, 2.315], "LDA": [2.362, 2.397], "HSE06": [2.458, 2.498]}}], "in_r²SCAN+rVV10": {"lattice_Å": {"a": 3.151, "c": 5.115}, "shift_between_the_domains_as_a_share_of_the_pure_host's": 1.062, "wall's_area_in_the_cell_Å2": 111.6, "pure_host's_wall_energy_mJ_per_m2": 299, "bonds_and_charges": {"about": "An ion's neighbours are the counter-ions within 1.27 times the mean of its three shortest bonds.", "in_a_single_domain": {"Al": {"ions_by_number_of_neighbours": {"4": 40}, "shortest_mean_longest_bond_Å": [1.879, 1.892, 1.908], "least_and_most_Bader_charge": [2.5, 2.5]}, "N": {"least_and_most_Bader_charge": [-2.28, -1.67]}, "Ga": {"ions_by_number_of_neighbours": {"4": 80}, "shortest_mean_longest_bond_Å": [1.929, 1.943, 1.962], "least_and_most_Bader_charge": [1.66, 1.67]}}, "within_2.9_Å_of_the_walls": {"Al": {"ions_by_number_of_neighbours": {"4": 22}, "shortest_mean_longest_bond_Å": [1.853, 1.885, 1.919], "least_and_most_Bader_charge": [2.5, 2.5]}, "N": {"least_and_most_Bader_charge": [-2.29, -1.67]}, "Ga": {"ions_by_number_of_neighbours": {"4": 42}, "shortest_mean_longest_bond_Å": [1.895, 1.937, 1.991], "least_and_most_Bader_charge": [1.66, 1.68]}}}}, "gap_on_the_k-mesh,_which_misses_Γ,_in_a_single_domain_and_with_the_walls_eV": {"r²SCAN+rVV10": [3.83, 3.83], "HSE06": [4.69, 4.7]}, "structure_in_r²SCAN+rVV10": {"about": "The atoms within 2.9 Å of the plane where the domains were joined, in Å.", "cell": [[10.229, 0.0, 0.0], [0.0, 10.915, 0.0], [-0.003, 2.73, 23.73]], "atoms": ["Ga -0.279 4.454 -2.392", "Al 2.262 6.266 -2.380", "N 0.368 6.287 -2.429", "N 2.859 4.478 -2.359", "Ga -0.304 9.931 -2.401", "Ga 2.250 0.830 -2.371", "N 0.303 0.862 -2.382", "N 2.906 9.927 -2.397", "Ga 4.810 4.459 -2.381", "Ga 7.394 6.275 -2.385", "N 5.458 6.277 -2.389", "N 8.014 4.448 -2.350", "Ga 4.847 9.928 -2.408", "Al 7.414 0.829 -2.380", "N 5.526 0.824 -2.390", "N 7.977 9.940 -2.434", "Al -0.279 1.762 -0.833", "Al 2.272 3.540 -0.837", "N 0.368 3.503 -0.846", "N 2.886 1.790 -0.829", "Ga -0.257 7.200 -0.842", "Ga 2.297 8.966 -0.847", "N 0.320 9.011 -0.841", "N 2.845 7.137 -0.829", "Ga 4.863 1.760 -0.843", "Al 7.411 3.531 -0.831", "N 5.507 3.548 -0.839", "N 8.035 1.771 -0.872", "Ga 4.833 7.202 -0.830", "Ga 7.415 8.982 -0.854", "N 5.439 8.998 -0.839", "N 7.996 7.173 -0.798", "Ga 0.404 9.953 0.847", "Ga 2.954 0.812 0.850", "N -0.146 0.870 0.832", "N 2.378 9.918 0.834", "Ga 0.421 4.478 0.839", "Al 2.978 6.248 0.834", "N -0.210 6.279 0.876", "N 2.410 4.480 0.791", "Ga 5.523 9.934 0.854", "Ga 8.095 0.819 0.832", "N 4.924 0.820 0.850", "N 7.501 9.931 0.834", "Ga 5.546 4.499 0.849", "Al 8.110 6.252 0.840", "N 4.886 6.289 0.882", "N 7.537 4.486 0.794", "Al 0.443 7.182 2.377", "Ga 2.996 8.986 2.390", "N -0.175 8.960 2.395", "N 2.330 7.162 2.349", "Al 0.443 1.730 2.393", "Ga 2.997 3.543 2.371", "N -0.172 3.503 2.389", "N 2.334 1.717 2.438", "Al 5.556 7.174 2.385", "Ga 8.110 8.982 2.389", "N 4.941 8.951 2.406", "N 7.442 7.158 2.348", "Ga 5.544 1.738 2.412", "Ga 8.116 3.558 2.381", "N 4.941 3.570 2.423", "N 7.478 1.733 2.404"]}, "run_times": ["r²SCAN+rVV10 relaxation of the unit cell, with starts or steps proposed by the learned potential PET-MAD, and its Berry phases (4 atoms): 26 s on 8 vCPUs (AMD EPYC).", "r²SCAN+rVV10 relaxations and elastic bands of a clean wall in the DFT code, with starts or steps proposed by the learned potential PET-MAD (60 atoms): 322 s on 8 vCPUs (AMD EPYC).", "r²SCAN+rVV10 single points, with a search for lower electronic states (60 atoms): 61 s on 8 vCPUs (AMD EPYC).", "r²SCAN+rVV10 relaxations of the alloy's two single domains, in the DFT code, with starts or steps proposed by the learned potential PET-MAD (240 atoms): 359 s on 16 vCPUs (AMD EPYC).", "r²SCAN+rVV10 relaxations of the alloy with the wall at one place, in the DFT code, with starts or steps proposed by the learned potential PET-MAD, 5 runs (240 atoms): 439 to 571 s each on 16 vCPUs (AMD EPYC).", "r²SCAN+rVV10 elastic bands of one step of the wall, in the DFT code, with starts or steps proposed by the learned potential PET-MAD, 3 runs (240 atoms): 1,453 to 1,668 s each on 16 vCPUs (AMD EPYC, Intel Xeon).", "r²SCAN+rVV10 single points, with a search for lower electronic states (240 atoms): 747 s on 16 vCPUs (AMD EPYC).", "r²SCAN relaxation of the unit cell, with starts or steps proposed by the learned potential PET-MAD, and its Berry phases (4 atoms): 22 s on 8 vCPUs (AMD EPYC).", "r²SCAN single points, with a search for lower electronic states (240 atoms): 773 s on 16 vCPUs (AMD EPYC).", "PBEsol relaxation of the unit cell, with starts or steps proposed by the learned potential PET-MAD, and its Berry phases (4 atoms): 20 s on 8 vCPUs (AMD EPYC).", "PBEsol single points, with a search for lower electronic states (240 atoms): 571 s on 16 vCPUs (AMD EPYC).", "LDA relaxation of the unit cell, with starts or steps proposed by the learned potential PET-MAD, and its Berry phases (4 atoms): 17 s on 8 vCPUs (AMD EPYC).", "LDA single points, with a search for lower electronic states (240 atoms): 522 s on 16 vCPUs (AMD EPYC).", "HSE06 relaxation of the unit cell, with starts or steps proposed by the learned potential PET-MAD (4 atoms): 19 s on 8 vCPUs (AMD EPYC).", "HSE06 single points, with a search for lower electronic states (240 atoms): 217 s on one H200."]}